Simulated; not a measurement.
{"formula": "BiCu3S3", "space_group": "P2_12_12_1", "property": "the optical frequencies, with the atoms that move in each", "method": {"name": "lattice dynamics at Γ, starting from the crystal as relaxed in r²SCAN", "program": "our DFT code", "run_in": "r²SCAN", "as_run": ["Our DFT code calculated the vibrations at Γ by perturbation theory in r²SCAN, for the relaxed crystal."], "in_general": "The harmonic frequencies at the zone centre of the primitive cell are calculated in the ground state's own method and magnetic order, for a metal or an insulator. They leave out the longitudinal shift, anharmonicity and the rest of the zone, so they can't show that a crystal is stable. Against 15 or more crystals' measurements, r²SCAN's and HSE06's highest frequency was typically 2 or 3% off, more if soft. Our DFT code gives the force constants, or VASP the forces on displaced atoms, from which our own scripts take them. The scripts impose the crystal's symmetry and the acoustic sum rule, and find the modes."}, "notes": ["Our DFT code calculated the vibrations at Γ by perturbation theory in r²SCAN, for the relaxed crystal."], "structure": {"cell": {"a": 6.659, "b": 7.73, "c": 10.46}, "sites": [["Bi", "4a", 0.1232, 0.1961, 0.263], ["Cu", "4a", 0.0256, 0.5599, 0.5417], ["Cu", "4a", 0.0645, 0.1734, 0.5962], ["Cu", "4a", 0.1282, 0.3637, 0.9145], ["S", "4a", 0.0932, 0.8088, 0.4271], ["S", "4a", 0.1019, 0.8271, 0.0585], ["S", "4a", 0.118, 0.5514, 0.7491]], "relaxed_in": "r²SCAN", "starting_structure": "a measured one from the Crystallography Open Database"}, "values": {"lowest_optical_vibration_at_Γ_in_cm⁻¹": 31, "highest_vibration_at_Γ_without_the_longitudinal_shift_in_cm⁻¹": 346}, "notes_on_the_results": {"notes": ["Optical vibrations at Γ in cm⁻¹, each with the element that has the largest share of its kinetic energy: 31 (59% Bi), 37 (74% Cu), 38 (67% Cu), 40 (71% Cu), 41 (88% Cu), 44 (74% Bi), 49 (79% Bi), 49 (68% Bi), 50 (51% Bi), 52 (71% Bi), 55 (48% Bi), 58 (56% Cu), 59 (69% Cu), 61 (78% Cu), 61 (78% Cu), 61 (73% Cu), 62 (56% Cu), 63 (70% Cu), 66 (81% Cu), 67 (56% Bi), 68 (74% Cu), 70 (54% Cu), 71 (48% Cu), 72 (55% Cu), 74 (79% Cu), 77 (70% Cu), 84 (66% Cu), 85 (73% Cu), 88 (71% Cu), 92 (81% Cu), 93 (82% Cu), 100 (94% Cu), 102 (83% Cu), 102 (86% Cu), 106 (86% Cu), 118 (78% Cu), 123 (64% Cu), 125 (67% Cu), 130 (90% Cu), 135 (87% Cu), 140 (86% Cu), 142 (82% Cu), 151 (82% Cu), 153 (84% Cu), 156 (83% Cu), 221 (78% S), 225 (78% S), 226 (71% S), 230 (74% S), 233 (78% S), 236 (69% S), 236 (67% S), 239 (71% S), 244 (78% S), 245 (85% S), 251 (81% S), 252 (79% S), 264 (82% S), 265 (84% S), 266 (81% S), 269 (87% S), 276 (86% S), 279 (91% S), 280 (90% S), 285 (88% S), 294 (86% S), 297 (82% S), 302 (90% S), 303 (83% S), 304 (87% S), 306 (89% S), 308 (90% S), 310 (86% S), 310 (91% S), 316 (93% S), 330 (91% S), 336 (92% S), 343 (87% S), 344 (84% S), 345 (86% S), 346 (86% S). In a polar crystal these are the transverse frequencies.", "Each element's frequency in cm⁻¹, if one of its atoms moved in every primitive cell, all in step, with the other atoms held, as a root mean square over sites and directions: Bi 98, Cu 134 and S 263. The root mean square of all the frequencies at Γ, with the three acoustic ones as zero, is 197 cm⁻¹."]}, "run_times": {"this_calculation": ["Our DFT code, r²SCAN DFPT Γ-point phonons with their ground state, 2 runs (28 atoms): 9.4 min (54 k-points) and 24 min (180 k-points) on 16 vCPUs (Intel Xeon)."]}}